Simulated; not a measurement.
{"formula": "Ho3AuO6", "space_group": "P-1", "property": "refractive index and optical absorption", "method": {"name": "r²SCAN by independent particles, moved to HSE06's gap, without excitons, local fields, phonons or spin–orbit coupling", "program": "our DFT code", "known_error": "We have no test with 4f electrons held in the core, and in our tests on 54 other crystals with direct gaps over 1.2 eV, it missed the refractive index measured below the gap by 3% on average."}, "notes": ["If p, d or f levels of Au form a band edge, spin–orbit coupling mixes them, which can brighten a weak or forbidden transition, though not one that parity forbids, and can shrink the spread between polarisations. The 4f electrons of Ho are held in the core, so every transition from or to them is missing, and the real crystal can absorb light below these onsets.", "If this gap lies between the filled and the empty d levels of Au, excitations within that shell can absorb light far below it.", "The onsets share the error of HSE06's gap. In our one test on a compound with trivalent Cu, Ag or Au, the mixed-valent AgO, HSE06's gap was a few tenths of an eV narrower than the measured one, though it often overstates other metals' gaps between d levels.", "Coordinates of k are in the reciprocal axes of the conventional cell.", "The remaining notes are on the crystal's structure and ground state.", "Ho is calculated as trivalent, with its 4f electrons held in the core, so their moment and levels are left out. Its PAW file is pslibrary's, regenerated with an added f projector that was set by agreement with VASP.", "The gap in r²SCAN is usually too narrow, but the 4f levels that are left out, above all Pr's and Tb's, can really lie inside a wide gap, and make the real one narrower still.", "The ground state's values with spin–orbit coupling are our DFT code's without it, plus the changes that VASP finds in r²SCAN, since our DFT code can't add it with our PAW files that hold 4f electrons in the core."], "values": {"refractive_index_at_long_wavelengths": 2.1, "electronic_permittivity": 4.41, "refractive_index_at_589_nm": 2.16, "refractive_index_at_589_nm_by_polarisation": {"at 37° from a": 1.97, "at 26° from c": 2.2, "at 13° from b": 2.3}, "birefringence_at_long_wavelengths": 0.277, "birefringence_at_589_nm": 0.326, "abbe_number": 25, "onset_of_direct_absorption_at_1_per_μm_eV": 3.69, "onset_above_band_gap_eV": 0.14, "onset_of_direct_absorption_at_10_per_μm_eV": 4.24, "direct_absorption_at_589_nm_per_μm": 0, "efficiency_of_an_ideal_solar_cell_0.5_μm_thick_by_direct_absorption_percent": 0.6}, "structure": {"cell": {"a": 3.548, "b": 5.501, "c": 6.977, "alpha": 89.87, "beta": 77.18, "gamma": 88.74}, "sites": [["Ho", "1a", 0, 0, 0], ["Ho", "2i", 0.3884, 0.5313, 0.2638], ["Au", "1b", 0, 0, 0.5], ["O", "2i", 0.1289, 0.2017, 0.7128], ["O", "2i", 0.165, 0.6842, 0.6069], ["O", "2i", 0.4776, 0.2562, 0.0288]], "relaxed_in": "r²SCAN", "starting_structure": "a calculated one, made by putting other elements into a structure from the Materials Project or the Crystallography Open Database and relaxing it with the learned potential PET-OMat"}, "ground_state": {"method": "r²SCAN", "program": "our DFT code", "energy_above_hull_meV_per_atom": 0, "magnetic_order_without_4f_moments": "none"}, "notes_on_the_results": {"notes": ["Every transition is moved up by 1.22 eV, which makes the least direct gap 3.64 eV, as in HSE06. The band gap in HSE06 is 3.56 eV, and without phonons nothing is absorbed between the two.", "The transition across r²SCAN's least direct gap, at the zone-boundary point k = (0, 0.5, −0.5), is forbidden or nearly so: its Kane energy 2|p|²/m is under 0.01 eV. The first transition at that point whose mean Kane energy is 1 eV or more lies 1.93 eV higher.", "Some polarisation reaches 1 per μm at 3.65 eV, and at 4.09 eV all of them do, a spread of 0.44 eV. The first polarisation lies at 23° from c and the last at 43° from a, 76° apart.", "Up to 11 eV, the mean ε₂, smoothed by 0.1 eV, has peaks of 2.8 at 4.9 eV, 2.4 at 6.5 eV, 4.8 at 7.4 eV and 4.7 at 8.9 eV.", "In hindsight, the test on AgO probably shows no error of HSE06's."]}, "run_times": {"this_property": ["Our DFT code, HSE06 single point with band energies (10 atoms, 72 k-points, bands at 5 k-points): 2.3 min on 16 vCPUs (Intel Xeon).", "Our DFT code, r²SCAN single point with independent-particle optics (10 atoms, 128 k-points, 89 bands, k·p interpolation between the k-points): 69 s on 4 vCPUs (Intel Xeon).", "Our DFT code, r²SCAN single point with independent-particle optics (10 atoms, 128 k-points, 1 k-point for the optics, 30 empty bands): 33 s on 4 vCPUs (Intel Xeon).", "Together these used 44 vCPU-minutes."]}}